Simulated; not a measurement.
{"formula": "Bi2Mo2O9", "space_group": "P2_1/c", "property": "the optical frequencies, with the atoms that move in each", "method": {"name": "lattice dynamics at Γ, starting from the crystal as relaxed in PBEsol", "program": "our DFT code", "run_in": "PBEsol", "as_run": ["Our DFT code calculated the vibrations at Γ by perturbation theory in PBEsol, for the relaxed crystal."], "in_general": "The harmonic frequencies at the zone centre of the primitive cell are calculated in the ground state's own method and magnetic order, for a metal or an insulator. They leave out the longitudinal shift, anharmonicity and the rest of the zone, so they can't show that a crystal is stable. Against 15 or more crystals' measurements, r²SCAN's and HSE06's highest frequency was typically 2 or 3% off, more if soft. Our DFT code gives the force constants, or VASP the forces on displaced atoms, from which our own scripts take them. The scripts impose the crystal's symmetry and the acoustic sum rule, and find the modes."}, "notes": ["Our DFT code calculated the vibrations at Γ by perturbation theory in PBEsol, for the relaxed crystal."], "structure": {"cell": {"a": 11.811, "b": 10.797, "c": 16.734, "beta": 134.54}, "sites": [["Bi", "4e", 0.0014, 0.1226, 0.2431], ["Bi", "4e", 0.3384, 0.623, 0.2526], ["Bi", "4e", 0.3467, 0.6236, 0.6029], ["Bi", "4e", 0.3535, 0.1213, 0.5984], ["Mo", "4e", 0.0055, 0.6241, 0.9224], ["Mo", "4e", 0.0062, 0.6306, 0.5895], ["Mo", "4e", 0.3271, 0.6241, 0.9165], ["Mo", "4e", 0.3359, 0.1311, 0.9195], ["O", "4e", 0.0824, 0.2397, 0.6802], ["O", "4e", 0.0854, 0.5059, 0.9004], ["O", "4e", 0.0973, 0.0098, 0.9091], ["O", "4e", 0.099, 0.7464, 0.6969], ["O", "4e", 0.1366, 0.21, 0.0366], ["O", "4e", 0.1484, 0.0512, 0.5975], ["O", "4e", 0.1552, 0.5656, 0.6013], ["O", "4e", 0.1705, 0.6888, 0.0586], ["O", "4e", 0.2038, 0.5164, 0.8053], ["O", "4e", 0.215, 0.2528, 0.8989], ["O", "4e", 0.2188, 0.7458, 0.9105], ["O", "4e", 0.2224, 0.0103, 0.8194], ["O", "4e", 0.4293, 0.5438, 0.0425], ["O", "4e", 0.4435, 0.0639, 0.055], ["O", "4e", 0.455, 0.6947, 0.907], ["O", "4e", 0.4572, 0.1869, 0.9027], ["O", "4e", 0.4704, 0.7378, 0.7533], ["O", "4e", 0.4729, 0.0075, 0.7477]], "relaxed_in": "PBEsol", "starting_structure": "a measured one from the Crystallography Open Database"}, "values": {"lowest_optical_vibration_at_Γ_in_cm⁻¹": 38, "highest_vibration_at_Γ_without_the_longitudinal_shift_in_cm⁻¹": 903}, "notes_on_the_results": {"notes": ["Optical vibrations at Γ in cm⁻¹, each with the element that has the largest share of its kinetic energy: 38 (87% Bi), 39 (68% Bi), 40 (67% Bi), 42 (61% Bi), 42 (75% Bi), 44 (70% Bi), 45 (77% Bi), 47 (83% Bi), 47 (78% Bi), 48 (79% Bi), 50 (40% Mo), 51 (62% Bi), 53 (67% Bi), 54 (60% Bi), 54 (46% Mo), 54 (82% Bi), 56 (67% Bi), 58 (48% Bi), 61 (59% Bi), 62 (71% Bi), 63 (73% Bi), 64 (86% Bi), 65 (60% Bi), 65 (64% Bi), 66 (40% Mo), 66 (52% Bi), 68 (46% Bi), 68 (42% Bi), 69 (72% Bi), 70 (69% Bi), 72 (66% Bi), 72 (71% Bi), 74 (66% Bi), 74 (62% Bi), 74 (47% Mo), 75 (47% Bi), 75 (49% Bi), 77 (41% Bi), 79 (38% Bi), 79 (59% Bi), 80 (38% Mo), 82 (40% Bi), 82 (43% Mo), 82 (71% Bi), 83 (58% Bi), 83 (55% Bi), 85 (68% Bi), 85 (43% Mo), 87 (39% Mo), 88 (44% Bi), 88 (53% Mo), 90 (38% Bi), 92 (41% Mo), 93 (48% Bi), 93 (41% Bi), 96 (36% O), 97 (42% Mo), 98 (41% Mo), 98 (40% Mo), 101 (36% Mo), 101 (41% Bi), 101 (36% Mo), 102 (63% O), 103 (40% Mo), 103 (41% O), 104 (38% O), 106 (39% O), 108 (43% Mo), 111 (41% O), 111 (44% Mo), 111 (44% Bi), 112 (43% Bi), 113 (42% Mo), 115 (36% O), 116 (48% Bi), 116 (37% O), 116 (42% Mo), 120 (46% O), 120 (39% O), 121 (46% Mo), 123 (57% Bi), 124 (45% O), 125 (47% O), 127 (43% Mo), 128 (50% Bi), 129 (45% Mo), 131 (44% Mo), 132 (40% Mo), 133 (43% O), 135 (50% O), 137 (45% O), 138 (56% O), 141 (43% O), 143 (56% Bi), 146 (63% O), 146 (66% O), 148 (56% O), 149 (77% O), 156 (81% O), 157 (86% O), 159 (89% O), 161 (70% O), 163 (77% O), 163 (84% O), 165 (80% O), 166 (84% O), 170 (85% O), 170 (82% O), 171 (77% O), 171 (68% O), 172 (78% O), 175 (90% O), 176 (82% O), 179 (83% O), 179 (85% O), 180 (84% O), 181 (94% O), 181 (82% O), 186 (81% O), 187 (83% O), 189 (91% O), 191 (76% O), 194 (91% O), 195 (82% O), 195 (85% O), 197 (83% O), 198 (95% O), 198 (86% O), 204 (92% O), 205 (87% O), 207 (93% O), 208 (84% O), 209 (89% O), 214 (87% O), 214 (91% O), 215 (91% O), 218 (83% O), 222 (83% O), 228 (91% O), 230 (88% O), 232 (91% O), 236 (83% O), 237 (84% O), 239 (90% O), 244 (86% O), 246 (91% O), 251 (91% O), 254 (87% O), 255 (88% O), 255 (93% O), 257 (90% O), 259 (89% O), 260 (92% O), 261 (89% O), 272 (84% O), 274 (95% O), 275 (92% O), 277 (93% O), 280 (96% O), 283 (95% O), 284 (85% O), 288 (88% O), 288 (86% O), 290 (91% O), 293 (91% O), 293 (99% O), 294 (98% O), 294 (97% O), 295 (95% O), 299 (87% O), 300 (87% O), 301 (94% O), 304 (94% O), 305 (97% O), 308 (95% O), 309 (95% O), 311 (92% O), 312 (95% O), 313 (99% O), 319 (96% O), 319 (95% O), 321 (92% O), 322 (95% O), 326 (96% O), 327 (95% O), 329 (97% O), 330 (95% O), 331 (98% O), 332 (97% O), 334 (97% O), 336 (98% O), 337 (95% O), 338 (95% O), 340 (98% O), 345 (97% O), 348 (95% O), 349 (96% O), 350 (92% O), 352 (93% O), 353 (93% O), 353 (95% O), 355 (95% O), 357 (97% O), 357 (94% O), 358 (96% O), 359 (94% O), 360 (94% O), 360 (95% O), 363 (94% O), 365 (93% O), 366 (93% O), 366 (95% O), 367 (94% O), 370 (96% O), 373 (95% O), 373 (95% O), 374 (95% O), 375 (93% O), 377 (87% O), 377 (93% O), 377 (93% O), 380 (97% O), 382 (90% O), 384 (90% O), 384 (99% O), 385 (89% O), 387 (92% O), 388 (95% O), 393 (91% O), 413 (99% O), 415 (98% O), 419 (98% O), 419 (98% O), 437 (98% O), 439 (97% O), 451 (92% O), 452 (92% O), 457 (93% O), 492 (94% O), 499 (95% O), 513 (95% O), 568 (98% O), 569 (98% O), 587 (97% O), 589 (97% O), 704 (77% O), 704 (78% O), 712 (78% O), 713 (75% O), 713 (76% O), 717 (78% O), 721 (79% O), 723 (78% O), 724 (79% O), 725 (79% O), 727 (78% O), 728 (78% O), 738 (78% O), 745 (78% O), 745 (79% O), 749 (78% O), 752 (79% O), 752 (77% O), 752 (77% O), 753 (77% O), 754 (79% O), 756 (78% O), 758 (80% O), 760 (78% O), 763 (80% O), 766 (79% O), 772 (78% O), 772 (81% O), 772 (79% O), 775 (79% O), 784 (80% O), 784 (79% O), 790 (79% O), 792 (79% O), 797 (79% O), 799 (81% O), 799 (80% O), 808 (81% O), 814 (82% O), 818 (81% O), 825 (84% O), 833 (84% O), 840 (85% O), 842 (85% O), 850 (90% O), 862 (94% O), 867 (92% O), 868 (91% O), 876 (99% O), 877 (97% O), 877 (98% O), 879 (94% O), 881 (97% O), 881 (98% O), 884 (95% O), 884 (96% O), 884 (97% O), 888 (93% O), 889 (95% O), 896 (92% O), 898 (89% O), 900 (90% O), 901 (90% O), 903 (86% O). In a polar crystal these are the transverse frequencies.", "Each element's frequency in cm⁻¹, if one of its atoms moved in every primitive cell, all in step, with the other atoms held, as a root mean square over sites and directions: Bi 112, Mo 388 and O 476. The root mean square of all the frequencies at Γ, with the three acoustic ones as zero, is 427 cm⁻¹."]}, "run_times": {"this_calculation": ["Our DFT code, PBEsol DFPT Γ-point phonons with their ground state (104 atoms, 12 k-points): 46 min on 16 vCPUs (AMD EPYC)."]}}